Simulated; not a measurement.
{"formula": "Sn3AsTe2", "space_group": "I4/mmm", "property": "electric field gradients and quadrupole couplings", "method": {"name": "r²SCAN+rVV10", "program": "dft", "known_error": "In our tests on 74 crystals, 83 quadrupole couplings of various elements lay typically 10% from the measured ones, and within 25% four times in five, though small ones can be far off."}, "notes": ["Spin–orbit coupling is left out, which can move the gradients at and beside Sn and Te. In our tests it moved some heavy elements' by next to nothing, and Bi's in Bi₂Se₃ by over half."], "caution": "Some of these results are doubtful; see the notes after them.", "structure": {"cell": {"a": 4.304, "c": 18.667}, "sites": [["Sn", "2a", 0, 0, 0], ["Sn", "4e", 0, 0, 0.3496], ["As", "2b", 0, 0, 0.5], ["Te", "4e", 0, 0, 0.1691]], "relaxed_in": "r²SCAN+rVV10", "starting_structure": "a calculated one from the Alexandria database"}, "values": {"sites": null}, "ground_state": {"method": "r²SCAN+rVV10", "program": "dft", "energy_above_hull_meV_per_atom": 63, "magnetic_order": "none"}, "notes_on_the_results": {"notes": ["The gradients are for atoms at rest. Vzz is the tensor's principal value of largest size, in 10²¹ V/m², and η its asymmetry. C_Q is the size of eQVzz/h, for ⁷⁵As, which has spin 3/2 and Q = +311 mb (Stone, IAEA, INDC(NDS)-0833, 2021). A site's number counts its element's sites in the structure's order. None is given as a value, since a gradient at As didn't settle.", "The gradient at As didn't settle, since its Vzz of about −0.40 changes by 0.19 on a coarser mesh of k-points.", "Vzz at other sites: Sn1 +6.09, Sn2 −1.26, Te −10.3.", "At another element's site that isn't called unsure, a coarser mesh of k-points may change the gradient by up to a quarter, or by 0.04 × 10²¹ V/m² where it is small."]}, "run_times": {"this_property": ["r²SCAN+rVV10 single point with electric field gradients (6 atoms, 2,352 k-points): 16 s on 16 vCPUs (Intel Xeon).", "r²SCAN+rVV10 single point with electric field gradients (6 atoms, 1,125 k-points): 36 s on 4 vCPUs (Intel Xeon).", "Together these used 6.7 vCPU-minutes."]}}